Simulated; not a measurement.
{"formula": "La3CuSiSe7", "space_group": "P6_3", "property": "spin–orbit splittings at the band edges", "method": {"name": "r²SCAN with spin–orbit coupling", "program": "dft", "known_error": "In our tests on 11 semiconductors with no atom heavier than tellurium, r²SCAN's split-off energies were typically 5% under the measured ones (in Carrier and Wei, arXiv:cond-mat/0403409), while its gaps are usually too narrow, and its spin splittings have had only one test against measurement (Sakano et al., arXiv:1205.3005)."}, "notes": ["The bands, and so the gap, were made self-consistent with spin–orbit coupling, with no atom moved.", "Coordinates of k are in the reciprocal axes of the conventional cell.", "The remaining notes are on the crystal's structure and ground state.", "r²SCAN+rVV10 puts Cu's and Ag's filled d levels too high, so such a compound's gap is typically 0.6 to 1.1 eV too narrow, and can close."], "values": {"r²SCAN_gap_without_the_coupling_eV": 1.79, "r²SCAN_gap_with_the_coupling_eV": 1.71, "valence_top_at": "near k = (0, 0, 0.12)", "conduction_bottom_at": "K", "valence_spin_splitting_meV": 100, "valence_spin_splitting_coefficient_α_eV_Å": 0.56, "conduction_spin_splitting_meV": 0}, "structure": {"cell": {"a": 10.713, "c": 6.099}, "sites": [["La", "6c", 0.1281, 0.3565, 0], ["Cu", "2a", 0, 0, 0.4748], ["Si", "2b", "1/3", "2/3", 0.5874], ["Se", "2b", "1/3", "2/3", 0.2191], ["Se", "6c", 0.0899, 0.2516, 0.4855], ["Se", "6c", 0.1079, 0.5837, 0.7292]], "relaxed_in": "r²SCAN+rVV10", "starting_structure": "a calculated one from the Materials Project"}, "ground_state": {"method": "r²SCAN+rVV10", "program": "dft", "energy_above_hull_meV_per_atom": 0, "magnetic_order": "none"}, "notes_on_the_results": {"notes": ["Without the coupling, neither edge is a threefold level that lies clear of the other bands, so no split-off energy is given.", "Spins at the valence edge: the band's two branches lie 104 meV apart. The edge lies 0.129 Å⁻¹ from Γ, where time reversal makes them meet, and 31 meV higher than the band there. Near Γ they part by 2αk, with a linear coefficient α of 0.56 eV Å along [0 0 1] and next to nothing across it. The spins keep mostly to one axis, along [0 0 1]. Their component along it makes up 100% of their squared length, with each direction of k weighted by its splitting squared. Rashba's pattern makes up 0% of the spins' squared length, with the same weights.", "Spins at the conduction edge: the band's two branches lie within 1 meV of each other. The edge is a valley away from the k-points at which time reversal makes them meet, so it has no linear coefficient."]}, "run_times": {"this_property": ["r²SCAN single point (24 atoms, 36 k-points): 43 s on 4 vCPUs (AMD EPYC).", "r²SCAN single point (24 atoms, 96 k-points): 17 s on 16 vCPUs (AMD EPYC).", "r²SCAN single point with band energies, 2 runs (24 atoms, 36 k-points): 35 s (bands at 37 k-points) and 36 s (bands at 27 k-points) on 16 vCPUs (AMD EPYC).", "r²SCAN+SOC single point with band energies (24 atoms, 36 k-points, with a search for the band edges over many further k-points): 3.5 min on 16 vCPUs (AMD EPYC).", "Together these used 82 vCPU-minutes."]}}